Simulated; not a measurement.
{"material": "amorphous SiO₂/largely crystalline HfO₂ with an oxide layer of 50% Sm and 50% Ti", "family": "dipole layers between amorphous silica and largely crystalline hafnia", "design": {"dopant": "Ti", "codopant": "Sm", "share": 50}, "added_cations_1e14_per_cm2": {"Sm": 3.63, "Ti": 3.63}, "method": "Learned potentials made this structure. NEP89 quenched the two films, and PET-MAD relaxed them, and then, with every mass set to 25 u, melted the middle of the stack at 5000 K, held it at 3200 K for 4.5 ps, cooled it to 1400 K in 9 ps and then to 100 K, and relaxed it. r²SCAN in our DFT code at 500 eV (PAW, Γ point, dipole correction) then relaxed it for up to 12 steps, towards 0.12 eV/Å. Atoms tagged 0 stayed where the potentials put them, and those tagged 2 moved as one body. The undoped stacks' and crystalline oxides' values were calculated beforehand in our DFT code, with the same PAW files. A threshold shift is the vacuum step of a blank, which is the same stack with a layer of HfO₂, less this stack's. The learned potential is poor for open 4f shells, so it melted Y in place of Sm, and only the DFT relaxation tells the two apart. There Sm is trivalent, with its 4f electrons held in the core, so their levels are left out of the gap.", "check_against_measurements": "This method missed its check: for six elements, differences between mean shifts were 0.32 V off, where 0.25 was allowed and predicting no change gives 0.44. That supports a large change's direction, and not its size. The other quantities are unchecked. No measured shift was compared for Sm. Measured with Ti alone, in other stacks: about +0.25 V for 1 nm of its oxide (Maeng et al., Applied Physics Letters 96, 082905, 2010).", "limits": "There is no silicon channel, gate metal or fixed charge, and the layer was put at the interface by hand. The potentials have no explicit long-range electrostatics. PET-MAD's energies favour large dipoles more than r²SCAN's do, so it probably exaggerates differences between layers. The slab's free faces can set its gap. The melt's height is fixed by an assumed volume for each oxide, which the added thickness mostly repeats.", "note": "This is one small glass. Its step scatters from glass to glass by 0.6 to 1.2 V, depending on the layer, so only the mean of many is a prediction. A state's shares are as our DFT code divides it among the atoms, and another division would give other shares.", "caution": "Some of these results are doubtful; see the notes after them.", "zero_of_the_shifts": "The blank only adds HfO₂ to HfO₂, which should shift nothing, yet its vacuum step lies 0.26 ± 0.05 V from that of the stack with no layer, for an unknown cause. So the zero of these shifts is unsure by about that much, and those from the blank were mostly more negative than the measured ones. This layer's mean shift is negative from the blank and positive from the stack with no layer, so the calculation doesn't show which way it moves a threshold.", "threshold_shift_of_all_cells_V": {"mean": -0.202, "standard_error": 0.065, "cells": 126, "mean_from_the_stack_with_no_layer": 0.062}, "r2SCAN": {"vacuum_step_hafnia_less_silica_eV": -1.559, "slab_gap_eV": 4.103, "highest_filled_state_shares": {"O": 0.93, "Si": 0.0, "Hf": 0.02, "Ti": 0.03, "Sm": 0.01}, "lowest_empty_state_shares": {"O": 0.32, "Si": 0.0, "Hf": 0.25, "Ti": 0.41, "Sm": 0.02}, "threshold_shift_V": 0.066, "largest_force_left_eV_per_angstrom": 0.175, "dopants": {"Sm": {"effective_coordination_number": 5.63, "oxygen_bond_angstrom": 2.313, "share_of_its_oxygens_on_Si": 0.0, "share_of_its_oxygens_on_Hf": 0.77}, "Ti": {"effective_coordination_number": 3.8, "oxygen_bond_angstrom": 1.808, "share_of_its_oxygens_on_Si": 0.25, "share_of_its_oxygens_on_Hf": 0.44}}, "Si_O_Si_bridges": 46, "oxygens_on_one_Si": 4, "O_O_bonds": 0}, "HSE06_on_that_structure": {"vacuum_step_hafnia_less_silica_eV": -1.679, "slab_gap_eV": 5.265}, "structure_from_the_learned_potentials": {"cell_angstrom": [10.5, 10.5, 29.0], "elements": "O Si Si O O Si Si O O Si O O Si O O O O O Si O O O O O O O O O Si O O Si O O O Si Si O O O Si O O O Si O O Si O O Si Si Si O Si O O O O Si O O Si Si Si O Si Si O O O O Hf Hf O Hf Hf O O O Hf Hf O O O O O O O O O O Hf O O O Hf Hf Hf O O O O O O Hf O Hf O O O O O O O O O Hf Hf Hf O O O Hf O O O Hf O O Hf Hf Hf O O Hf O O Hf O O Hf O Hf O O Ti Sm Sm O O O Ti O O O O Sm Ti O Ti O O O O Sm", "tags": "1000101111101001001100001010101011101111000010000101110001101010001001101211121122121222121222211212211122211212112222212111111212112122221111221111111111111111111111", "positions_angstrom": [[10.243, 0.133, 9.704], [2.773, 7.508, 5.964], [5.548, 6.995, 6.768], [3.584, 1.217, 7.71], [2.445, 1.77, 9.902], [3.217, 6.475, 8.475], [10.345, 5.068, 10.477], [2.722, 3.035, 12.142], [4.046, 10.207, 9.842], [4.188, 10.022, 11.461], [8.646, 2.078, 9.459], [2.497, 7.604, 7.564], [2.043, 1.691, 11.472], [8.548, 8.969, 5.806], [0.393, 4.509, 6.543], [8.072, 0.156, 18.503], [6.854, 7.806, 7.28], [10.115, 5.268, 8.906], [3.829, 1.205, 9.263], [4.145, 8.44, 11.851], [9.142, 8.653, 8.377], [6.147, 5.694, 6.007], [2.276, 0.732, 5.577], [8.913, 0.657, 7.344], [1.386, 4.669, 10.728], [10.33, 0.14, 5.199], [0.386, 1.733, 11.514], [8.212, 4.478, 7.25], [9.552, 1.241, 10.632], [4.796, 1.503, 5.427], [7.348, 3.123, 12.587], [2.027, 4.667, 6.497], [3.033, 6.905, 9.999], [8.385, 0.62, 11.613], [5.109, 2.122, 9.682], [0.05, 9.358, 8.797], [5.375, 3.714, 9.48], [2.912, 0.402, 12.079], [7.282, 8.629, 11.274], [1.724, 7.698, 12.176], [6.69, 4.342, 6.708], [7.545, 0.778, 5.083], [4.416, 7.71, 5.812], [2.776, 3.269, 6.087], [7.123, 10.224, 11.032], [5.593, 3.934, 7.85], [2.401, 5.958, 5.529], [9.656, 5.201, 7.359], [9.346, 6.672, 6.748], [5.696, 0.085, 11.796], [8.824, 0.057, 5.812], [2.893, 4.427, 11.304], [0.351, 7.905, 11.373], [0.762, 8.384, 9.873], [1.202, 10.078, 5.904], [2.55, 5.073, 7.985], [4.798, 6.534, 8.129], [10.048, 6.485, 11.212], [4.016, 4.355, 10.113], [6.364, 1.635, 5.84], [6.667, 4.24, 10.286], [6.475, 1.238, 7.422], [7.678, 4.333, 11.584], [3.366, 1.736, 6.194], [7.773, 1.135, 8.406], [0.888, 9.844, 7.495], [3.138, 7.197, 11.585], [8.456, 7.984, 7.072], [6.737, 3.186, 5.595], [3.39, 5.703, 12.214], [7.146, 0.01, 9.435], [1.851, 8.677, 5.311], [6.133, 0.579, 18.399], [4.531, 2.197, 23.491], [8.686, 8.018, 18.07], [8.075, 3.476, 19.774], [0.174, 7.892, 16.975], [2.78, 1.049, 23.915], [5.111, 1.71, 17.11], [2.885, 7.413, 20.062], [2.778, 10.115, 22.388], [6.283, 10.113, 22.386], [2.767, 4.542, 20.272], [4.53, 3.45, 21.909], [7.614, 5.811, 12.253], [6.283, 8.74, 23.856], [9.781, 8.739, 23.867], [8.041, 8.702, 21.904], [4.27, 5.707, 15.493], [2.778, 6.301, 23.916], [6.38, 7.493, 19.644], [4.531, 0.726, 22.1], [9.778, 4.86, 22.392], [8.03, 5.978, 22.096], [6.282, 1.048, 23.914], [0.596, 7.039, 18.782], [8.059, 8.952, 19.666], [4.53, 7.448, 23.488], [6.15, 5.924, 18.403], [1.022, 8.702, 21.904], [8.033, 3.452, 21.907], [6.199, 9.944, 20.213], [4.44, 7.178, 17.95], [6.206, 4.727, 20.25], [1.03, 0.729, 22.099], [2.777, 4.861, 22.394], [4.529, 5.975, 22.101], [0.827, 3.239, 19.741], [6.277, 2.245, 19.576], [6.282, 3.49, 23.862], [2.845, 2.135, 19.348], [8.033, 0.729, 22.096], [2.74, 9.952, 20.208], [9.808, 4.547, 20.319], [1.029, 3.451, 21.912], [2.776, 8.741, 23.856], [6.28, 6.3, 23.915], [8.033, 2.196, 23.49], [6.28, 4.862, 22.391], [4.79, 0.063, 15.643], [4.531, 8.7, 21.904], [6.68, 3.781, 15.182], [4.412, 9.922, 18.281], [7.824, 8.316, 16.046], [7.729, 4.549, 18.122], [6.498, 9.804, 16.599], [2.419, 3.448, 15.532], [8.032, 7.448, 23.487], [6.837, 6.603, 16.635], [9.776, 3.488, 23.866], [2.561, 0.451, 18.122], [4.465, 3.338, 19.782], [1.027, 7.449, 23.489], [4.582, 4.493, 18.12], [9.777, 6.296, 23.916], [9.781, 10.11, 22.39], [9.78, 1.045, 23.917], [1.028, 5.976, 22.1], [4.538, 8.514, 19.747], [5.234, 1.59, 14.411], [7.651, 8.049, 14.075], [1.165, 8.596, 19.889], [2.78, 3.49, 23.867], [1.029, 2.195, 23.494], [9.821, 3.266, 15.991], [8.059, 1.322, 15.162], [6.962, 2.276, 14.191], [8.342, 4.926, 16.044], [4.545, 3.55, 15.848], [9.496, 6.746, 15.865], [9.855, 9.563, 20.316], [9.773, 8.647, 12.286], [3.884, 7.282, 16.049], [1.117, 9.553, 18.092], [9.238, 4.079, 11.099], [9.603, 2.282, 19.235], [2.955, 0.324, 16.208], [2.553, 5.949, 18.509], [8.194, 7.599, 12.448], [1.095, 4.328, 18.087], [1.029, 3.274, 16.552], [4.458, 8.673, 15.056], [9.602, 9.434, 16.112], [0.991, 1.688, 17.471], [2.06, 7.214, 16.5], [9.39, 0.96, 16.888]]}, "structure_after_r2SCAN": {"cell_angstrom": [10.5, 10.5, 29.0], "elements": "O Si Si O O Si Si O O Si O O Si O O O O O Si O O O O O O O O O Si O O Si O O O Si Si O O O Si O O O Si O O Si O O Si Si Si O Si O O O O Si O O Si Si Si O Si Si O O O O Hf Hf O Hf Hf O O O Hf Hf O O O O O O O O O O Hf O O O Hf Hf Hf O O O O O O Hf O Hf O O O O O O O O O Hf Hf Hf O O O Hf O O O Hf O O Hf Hf Hf O O Hf O O Hf O O Hf O Hf O O Ti Sm Sm O O O Ti O O O O Sm Ti O Ti O O O O Sm", "tags": "1000101111101001001100001010101011101111000010000101110001101010001001101211121122121222121222211212211122211212112222212111111212112122221111221111111111111111111111", "positions_angstrom": [[10.257, 0.167, 9.66], [2.773, 7.508, 5.964], [5.548, 6.995, 6.768], [3.584, 1.217, 7.71], [2.465, 1.788, 9.898], [3.217, 6.475, 8.475], [10.317, 5.078, 10.477], [2.697, 3.042, 12.132], [4.069, 10.225, 9.829], [4.194, 10.002, 11.44], [8.627, 2.08, 9.471], [2.497, 7.604, 7.564], [2.039, 1.685, 11.457], [8.548, 8.969, 5.806], [0.393, 4.509, 6.543], [7.376, 0.537, 18.186], [6.854, 7.806, 7.28], [10.115, 5.268, 8.906], [3.853, 1.227, 9.261], [4.13, 8.418, 11.796], [9.142, 8.653, 8.377], [6.147, 5.694, 6.007], [2.276, 0.732, 5.577], [8.913, 0.657, 7.344], [1.35, 4.662, 10.726], [10.33, 0.14, 5.199], [0.383, 1.724, 11.502], [8.212, 4.478, 7.25], [9.548, 1.227, 10.619], [4.796, 1.503, 5.427], [7.228, 3.092, 12.442], [2.027, 4.667, 6.497], [2.984, 6.887, 9.995], [8.404, 0.551, 11.582], [5.13, 2.151, 9.696], [0.05, 9.358, 8.797], [5.369, 3.751, 9.477], [2.915, 0.392, 12.056], [7.33, 8.575, 11.1], [1.697, 7.671, 12.196], [6.69, 4.342, 6.708], [7.545, 0.778, 5.083], [4.416, 7.71, 5.812], [2.776, 3.269, 6.087], [7.132, 10.186, 10.986], [5.593, 3.934, 7.85], [2.401, 5.958, 5.529], [9.656, 5.201, 7.359], [9.346, 6.672, 6.748], [5.718, 0.033, 11.787], [8.824, 0.057, 5.812], [2.86, 4.423, 11.272], [0.305, 7.897, 11.422], [0.723, 8.418, 9.933], [1.202, 10.078, 5.904], [2.55, 5.073, 7.985], [4.798, 6.534, 8.129], [10.012, 6.491, 11.198], [3.984, 4.352, 10.088], [6.364, 1.635, 5.84], [6.631, 4.388, 10.265], [6.475, 1.238, 7.422], [7.635, 4.373, 11.573], [3.366, 1.736, 6.194], [7.773, 1.135, 8.406], [0.888, 9.844, 7.495], [3.108, 7.184, 11.578], [8.456, 7.984, 7.072], [6.737, 3.186, 5.595], [3.373, 5.684, 12.192], [7.126, 0.011, 9.405], [1.851, 8.677, 5.311], [5.457, 0.996, 18.035], [3.848, 2.599, 23.115], [8.003, 8.435, 17.682], [7.394, 3.908, 19.384], [-0.463, 8.345, 16.546], [2.097, 1.45, 23.539], [4.382, 2.111, 16.771], [2.204, 7.876, 19.688], [2.095, 10.516, 22.011], [5.601, 10.515, 22.01], [2.081, 4.939, 19.891], [3.848, 3.852, 21.533], [7.612, 5.774, 12.425], [5.6, 9.142, 23.48], [9.098, 9.141, 23.491], [7.359, 9.104, 21.528], [3.628, 6.188, 15.128], [2.096, 6.703, 23.54], [5.725, 7.894, 19.273], [3.848, 1.127, 21.724], [9.096, 5.261, 22.016], [7.348, 6.38, 21.72], [5.599, 1.45, 23.538], [-0.072, 7.546, 18.374], [7.366, 9.337, 19.304], [3.848, 7.849, 23.112], [5.516, 6.327, 18.005], [0.34, 9.103, 21.528], [7.35, 3.854, 21.531], [5.498, 10.348, 19.834], [3.831, 7.631, 17.576], [5.563, 5.156, 19.873], [0.347, 1.131, 21.722], [2.094, 5.263, 22.018], [3.846, 6.377, 21.725], [0.142, 3.665, 19.335], [5.626, 2.664, 19.198], [5.599, 3.891, 23.486], [2.316, 2.52, 19.051], [7.35, 1.13, 21.719], [2.056, 10.393, 19.823], [9.125, 4.951, 19.937], [0.347, 3.852, 21.536], [2.094, 9.143, 23.479], [5.598, 6.702, 23.538], [7.35, 2.597, 23.113], [5.598, 5.264, 22.015], [4.057, 0.46, 15.324], [3.849, 9.102, 21.528], [5.955, 4.137, 14.661], [3.726, 10.331, 17.891], [7.136, 8.767, 15.749], [7.057, 4.932, 17.696], [5.766, 10.16, 16.281], [1.642, 4.064, 15.129], [7.349, 7.849, 23.111], [6.196, 7.01, 16.239], [9.094, 3.889, 23.489], [1.928, 0.917, 17.805], [3.832, 3.773, 19.419], [0.344, 7.85, 23.112], [3.95, 4.918, 17.736], [9.095, 6.698, 23.54], [9.098, 10.511, 22.013], [9.098, 1.446, 23.54], [0.345, 6.378, 21.724], [3.878, 8.922, 19.364], [4.587, 1.883, 14.044], [7.171, 8.305, 13.791], [0.473, 9.076, 19.497], [2.098, 3.892, 23.491], [0.347, 2.596, 23.118], [9.172, 3.585, 15.602], [7.259, 1.699, 15.189], [6.345, 2.514, 13.959], [7.68, 5.32, 15.49], [3.831, 3.951, 15.409], [8.973, 7.113, 15.475], [9.16, 9.974, 19.947], [9.727, 8.6, 12.385], [3.268, 7.763, 15.681], [0.354, 10.128, 17.724], [9.188, 4.111, 11.098], [8.905, 2.674, 18.886], [2.214, 0.801, 15.851], [1.905, 6.38, 18.099], [8.085, 7.652, 12.446], [0.285, 4.849, 17.73], [0.327, 3.789, 16.212], [3.82, 9.116, 14.627], [8.911, 9.822, 15.702], [0.452, 2.321, 17.333], [1.455, 7.774, 16.108], [8.893, 1.327, 16.713]]}, "notes_on_the_results": {"known_limit": "Where our DFT code holds a lanthanide's 4f shell in the core, it uses pslibrary's PAW files with an added f projector. That projector was set by agreement with VASP, so a repeat in VASP isn't wholly independent. "}, "run_times": ["melt and quench of 2 cells with the learned potential PET-MAD, 64 runs (166 atoms): 2,433 to 7,972 s each on 4 vCPUs (AMD EPYC, Intel Xeon).", "r²SCAN relaxation in our DFT code, 128 runs (166 atoms): 126 to 1,040 s each on 16 vCPUs (AMD EPYC, Intel Xeon).", "HSE06 single point in our DFT code, 4 runs (166 atoms): 474 to 921 s each on 16 vCPUs (AMD EPYC)."]}